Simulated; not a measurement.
{"formula": "Rb2NaYBr6", "space_group": "P2_1/c", "property": "band gap", "method": {"name": "HSE06, without phonons or spin–orbit coupling, but for the values that name the coupling", "program": "dft"}, "notes": ["The change that spin–orbit coupling makes to the gap is from HSE06 made self-consistent with it.", "Coordinates of k are in the reciprocal axes of the conventional cell."], "caution": "The crystal's structure or ground state is in some doubt; see the notes after the results.", "values": {"band_gap_eV": 5.74, "gap_type": "indirect, but nearly direct", "valence_top_at": "zone-boundary point k = (0.5, 0.5, −0.5)", "conduction_bottom_at": "Γ", "least_direct_gap_eV": 5.76, "least_direct_gap_at": "Γ", "band_gap_with_spin_orbit_eV": 5.59, "gap_type_with_spin_orbit": "direct", "valence_top_with_spin_orbit_at": "Γ", "least_direct_gap_with_spin_orbit_eV": 5.59}, "structure": {"cell": {"a": 7.619, "b": 7.984, "c": 13.381, "beta": 124.28}, "sites": [["Rb", "4e", 0.2274, 0.0689, 0.75], ["Na", "2a", 0, 0, 0], ["Y", "2d", 0.5, 0, 0.5], ["Br", "4e", 0.1608, 0.1929, 0.4599], ["Br", "4e", 0.2719, 0.7062, 0.462], ["Br", "4e", 0.3331, 0.0104, 0.2543]], "relaxed_in": "r²SCAN+rVV10", "starting_structure": "a calculated one from the Open Quantum Materials Database"}, "ground_state": {"method": "r²SCAN+rVV10", "program": "dft", "energy_above_hull_meV_per_atom": 0, "band_gap_eV": 4.94, "magnetic_order": "none"}, "notes_on_the_results": {"notes": ["The remaining notes are on the crystal's structure and ground state.", "Learned potentials relaxed some other structures of this formula and put them higher, and DFT didn't calculate them, so one may still be lower."], "on_the_method": {"known_error": "In our tests on ten ionic halides to which it gave 4 to 6 eV, HSE06 was 1.1 to 2.6 eV narrower than the measured band gap."}}, "run_times": {"this_property": ["HSE06 single point with band energies (20 atoms, 8 k-points, bands at 6 k-points): 25 s on 16 vCPUs (AMD EPYC).", "r²SCAN+SOC single point with band energies (20 atoms, 12 k-points, with a search for the band edges over many further k-points): 18 s on 16 vCPUs (AMD EPYC).", "HSE06+SOC single point (20 atoms, 8 k-points): 58 s on 16 vCPUs (AMD EPYC).", "r²SCAN single point (20 atoms, 18 k-points): 8 s on 4 vCPUs (AMD EPYC).", "r²SCAN single point (20 atoms, 60 k-points): 12 s on 16 vCPUs (Intel Xeon).", "r²SCAN single point with band energies, 2 runs (20 atoms, 18 k-points): 11 s (bands at 34 k-points) and 13 s (bands at 67 k-points) on 16 vCPUs (AMD EPYC).", "Together these used 37 vCPU-minutes."]}}